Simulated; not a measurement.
{"subject": "Segregation of S in place of Si to the Σ5 (310)[001] symmetric tilt boundary of CoSi2 (fluorite)", "series": ["Guests in place of Si at the Σ5 (310)[001] symmetric tilt boundary of CoSi2 (fluorite), in which the guest changes", "S in place of Si at the grain boundaries of CoSi2 (fluorite), in which the boundary changes"], "method": "Plane-wave PAW r²SCAN, at a cutoff of 510 eV, with no spin–orbit coupling, zero-point energy or entropy. The periodic cell has 174 sites and one guest for every 0.89 nm² of the boundary, 8.4 Å from its images. Its size is fixed, and its second boundary, whose atoms are held, is 12.4 Å away. The learned potential PET-MAD proposed forms at the boundary from 142 starts. r²SCAN relaxed 7 of those forms, mostly the likeliest to be lowest. The perfect crystal, in a cell of 96 sites, was searched likewise. Throughout, the perfect crystal included, the guest replaces one Si atom. It may prefer another sort of site, which isn't compared here. A guest beside a vacancy wasn't tried, and a large one may lie lower there. Relaxations ran to 0.015 eV/Å, looser than the program's default, on 4 k-points with a Gaussian smearing of 0.25 eV. Each energy is a single point on 26 k-points, at a smearing of 0.15 eV, with a search for lower electronic states, extrapolated to no smearing. In those the program solves a few k-points and interpolates to the rest, which isn't its default, and the search's trials take a coarser mesh. The other cells' meshes are about as dense. The other methods are such single points on r²SCAN's lowest structures, scaled to their own volume of CoSi2: PBEsol (390 eV, lengths × 0.9993) and RPBE (390 eV, lengths × 1.0144). Neighbours are an element's atoms up to 1.25 times as far as its nearest. A segregation energy is a form's energy less that of the guest's lowest form in the perfect crystal, so a negative one means that the boundary binds it. Whether the guest would dissolve or precipitate isn't tested.", "known_errors": "In our tests on 6 cases in conducting compounds, twice the area moved the lowest segregation energy by 0.03 eV on average (3% of the mean size, and at most 0.05 eV), and the change in the work of separation by 0.02 eV on average (2% of the mean size, and at most 0.03 eV). Harder searches on other potentials found a form over 0.05 eV lower, in the bulk or at the boundary, in 1 of 20 random cases, and on the faces in 1 of 20. The wider cells were of NiAl, RuAl and TiN, the searches were in those, ZrN and TaN, and neither had a silicide or an antisite. ", "lab_check": "Too few measurements could be compared to pass or fail our segregation energies in conducting compounds. Against the only one, a loosely measured free energy in NiAl, r²SCAN bound the guest too strongly, by 438% of the measured size.", "clean_boundary": {"method": "r²SCAN", "crystal": "fluorite", "sigma": 5, "disorientation_deg": 36.87, "energy_J_m2": 1.29, "excess_volume_A": 0.22, "work_of_separation_J_m2": 3.41, "roomiest_hole_radius_A": 2.49, "roomiest_hole_radius_in_the_bulk_A": 2.3, "repeat_in_coincidence_cells": 2, "found_by": "A search of 6,984 trials on interatomic potentials, ranked by the learned PET-MAD, varied the grains' slide, the boundary's number of atoms and its repeat, at the crystal's composition. r²SCAN relaxed the lowest candidates, and this is the lowest of those that ended soundly, or the simplest that ties with it. Another form lies within 3% of its energy."}, "in_the_perfect_crystal": [{"form": "in place of Si", "r²SCAN": {"site_without_the_guest": {"neighbours": "4 Co at a mean 2.30 Å and 6 Si at a mean 2.66 Å", "Voronoi_volume_A3": 13.5}, "guest_to_neighbours_A": {"Co": [2.2, 2.2, 2.2, 2.2], "Si": [2.74, 2.74, 2.75, 2.75, 2.75, 2.76]}, "guest_Voronoi_volume_A3": 13.4, "largest_move_of_the_host_A": 0.11, "guest_Bader_charge_e": -0.65}}], "at_the_boundary": [{"form": "in place of Si, 1.0 Å from the plane (the roomiest site)", "such_places_per_nm2": 1.12, "r²SCAN": {"site_without_the_guest": {"neighbours": "1 Co at a mean 2.18 Å and 6 Si at a mean 2.53 Å", "Voronoi_volume_A3": 15.0}, "guest_to_neighbours_A": {"Co": [2.16], "Si": [2.3, 2.34, 2.52, 2.62]}, "guest_Voronoi_volume_A3": 15.5, "largest_move_of_the_host_A": 0.17, "guest_Bader_charge_e": -1.23, "segregation_energy_eV": -1.34}}, {"form": "in place of Si, on the plane", "such_places_per_nm2": 1.12, "r²SCAN": {"site_without_the_guest": {"neighbours": "3 Co at a mean 2.26 Å and 5 Si at a mean 2.59 Å", "Voronoi_volume_A3": 13.5}, "guest_to_neighbours_A": {"Co": [2.15, 2.17, 2.18], "Si": [2.38, 2.44, 2.83, 2.92]}, "guest_Voronoi_volume_A3": 14.4, "largest_move_of_the_host_A": 0.26, "guest_Bader_charge_e": -0.92, "segregation_energy_eV": -1.05}}, {"form": "in place of Si, on the plane", "such_places_per_nm2": 1.12, "r²SCAN": {"site_without_the_guest": {"neighbours": "4 Co at a mean 2.29 Å and 3 Si at a mean 2.51 Å", "Voronoi_volume_A3": 13.7}, "guest_to_neighbours_A": {"Co": [2.15, 2.21, 2.3, 2.52], "Si": [2.35, 2.43, 2.89]}, "guest_Voronoi_volume_A3": 14.2, "largest_move_of_the_host_A": 0.19, "guest_Bader_charge_e": -0.98, "segregation_energy_eV": -0.63}}, {"form": "in place of Si, on the plane", "such_places_per_nm2": 1.12, "r²SCAN": {"site_without_the_guest": {"neighbours": "5 Co at a mean 2.33 Å and 6 Si at a mean 2.91 Å", "Voronoi_volume_A3": 13.3}, "guest_to_neighbours_A": {"Co": [2.2, 2.23, 2.23, 2.27, 2.29], "Si": [2.75, 2.92, 2.93, 3.01, 3.21, 3.21, 3.42]}, "guest_Voronoi_volume_A3": 13.0, "largest_move_of_the_host_A": 0.22, "guest_Bader_charge_e": -0.71, "segregation_energy_eV": -0.62}}, {"form": "in place of Si, on the plane", "such_places_per_nm2": 1.12, "r²SCAN": {"site_without_the_guest": {"neighbours": "4 Co at a mean 2.36 Å and 6 Si at a mean 2.74 Å", "Voronoi_volume_A3": 13.3}, "guest_to_neighbours_A": {"Co": [2.23, 2.28, 2.35, 2.4], "Si": [2.4, 2.66, 2.82, 2.86]}, "guest_Voronoi_volume_A3": 13.3, "largest_move_of_the_host_A": 0.19, "guest_Bader_charge_e": -0.89, "segregation_energy_eV": -0.62}}, {"form": "in place of Si, 3.0 Å from the plane", "such_places_per_nm2": 1.12, "r²SCAN": {"site_without_the_guest": {"neighbours": "4 Co at a mean 2.27 Å and 6 Si at a mean 2.70 Å", "Voronoi_volume_A3": 13.3}, "guest_to_neighbours_A": {"Co": [2.16, 2.18, 2.18, 2.2], "Si": [2.66, 2.67, 2.74, 2.78, 2.8, 3.12]}, "guest_Voronoi_volume_A3": 13.2, "largest_move_of_the_host_A": 0.14, "guest_Bader_charge_e": -0.67, "segregation_energy_eV": -0.27}}, {"form": "in place of Si, 1.3 Å from the plane (the tightest site)", "such_places_per_nm2": 1.12, "r²SCAN": {"site_without_the_guest": {"neighbours": "4 Co at a mean 2.26 Å and 5 Si at a mean 2.59 Å", "Voronoi_volume_A3": 12.8}, "guest_to_neighbours_A": {"Co": [2.13, 2.16, 2.17, 2.19], "Si": [2.56, 2.56, 2.7, 2.72, 2.93]}, "guest_Voronoi_volume_A3": 12.6, "largest_move_of_the_host_A": 0.14, "guest_Bader_charge_e": -0.76, "segregation_energy_eV": -0.09}}], "lowest_form": {"segregation_energy_eV": {"r²SCAN": -1.34, "PBEsol": -1.25, "RPBE": -1.25}, "agreement": "The methods agree on the sign. In r²SCAN, PBEsol and RPBE the boundary binds the guest. They span 0.09 eV, or 7% of the largest."}, "cohesion": {"method": "The cell is parted at a weak cut, though not the weakest, by 13 Å of vacuum, with a dipole correction, and relaxed. The change in the work of separation is the guest's energy on the faces less that in its lowest form at the boundary (Rice and Wang's measure), so a positive one strengthens it and a negative one embrittles it. This is ideal brittle parting, with no plasticity, and it matters only as far as the guest gathers there. r²SCAN relaxed 6 of the potential's forms on the faces.", "lab_check": "Too few measurements could be compared to pass or fail our changes to cohesion in conducting compounds. r²SCAN had the right sign for 0 of 2 guests that mechanical tests find to strengthen NiAl's boundaries, or for 2 of 2 with the guest left where the cut finds it. No other compound was checked.", "doubts": ["Some of these results are doubtful; see the notes after them."], "with_the_guest_in_its_lowest_form_on_or_just_under_either_face": {"form": "in place of Si, in the outermost plane of a face that ends in Co and Si", "r²SCAN": {"site_without_the_guest": {"neighbours": "4 Si at a mean 2.47 Å"}, "guest_off_that_site_A": 0.42, "guest_to_neighbours_A": {"Si": [2.23, 2.29, 2.6]}, "largest_move_of_the_host_A": 0.23, "guest_Bader_charge_e": -1.24, "change_in_work_function_eV": -0.14, "segregation_energy_eV": -2.51}, "change_in_work_of_separation_eV_per_guest": {"r²SCAN": -1.17, "PBEsol": -1.09, "RPBE": -1.18}, "at_this_coverage": {"r²SCAN": {"J_m2": -0.21, "percent_of_the_clean_work": -6.2}}, "agreement": "The methods agree on the sign. In r²SCAN, PBEsol and RPBE it lowers the work of this parting, which may not be the easiest. They span 0.09 eV, or 8% of the largest."}, "with_the_guest_left_where_that_cut_finds_it": "the same form", "notes_on_the_results": {"doubts": ["In r²SCAN and RPBE, on the faces, the cell without the guest is magnetic, which may be an artefact.", "So its faces are metastable, and the value of a guest that disturbs them is unsure by up to about 0.6 eV."]}}, "structure": {"about": "The lowest form at the boundary, relaxed in r²SCAN, in Å, from the guest outwards. The boundary is normal to z.", "cell": [[10.631, 0.0, 0.0], [0.0, 8.405, 0.0], [0.0, 0.0, 24.816]], "atoms": "S 0.00 0.00 0.00; Co -0.01 0.70 -2.04; Si -1.42 -1.58 0.88; Si 1.49 -1.56 0.90; Si -1.34 1.12 1.81; Si 1.50 1.13 1.82; Si 1.84 1.86 -1.20; Si -1.79 1.98 -1.18; Si -1.32 -1.06 -2.90; Si 1.36 -1.06 -2.89; Co 0.07 -3.12 1.71; Co -2.69 -2.11 -1.03; Co 2.67 -2.17 -0.99; Si 3.42 -0.07 -1.08; Co 0.05 3.33 -1.48; Co -2.60 -0.61 2.55; Si -3.59 0.02 -1.07; Co 2.69 -0.62 2.59; Co -2.55 2.75 0.88; Co 0.09 1.91 3.35; Co 2.81 2.68 0.78; Si -1.25 -3.97 0.07; Si 1.37 -4.02 0.08; Si -1.26 -2.28 3.43; Si -4.00 -1.36 0.90; Si 1.33 1.35 -3.89; Si -1.24 1.34 -3.93; Si 1.38 -2.30 3.44; Si 4.07 -1.35 0.91; Si -1.36 -3.50 -2.37; Si -1.27 0.23 4.26; Si -3.94 1.14 1.80; Si 1.42 -3.53 -2.37; Si 1.39 0.22 4.29; Si 4.04 1.10 1.93; Si -1.28 3.61 2.59; Si 1.43 3.60 2.56; Co 0.05 -2.68 -3.93; Co -4.01 2.31 -1.25; Co -2.45 3.08 -3.13; Co 2.63 3.04 -3.05; Si 4.29 2.45 -1.27; Si -3.99 -1.23 -3.10; Si 4.02 -1.23 -3.13; Co 5.23 0.56 0.14; Co 0.06 -1.44 5.10; Co -2.61 -0.34 -4.69; Co 2.64 -0.37 -4.71; Si 3.96 -3.83 0.11; Si -3.89 -4.01 0.08; Si -3.92 1.43 -3.84; Si -3.94 -2.28 3.42; Co 5.23 0.52 -2.34; Si 3.96 1.38 -4.00; Si 4.07 -2.28 3.44; Si -3.92 0.24 4.27; Si 3.95 -3.66 -2.30; Si -1.27 2.74 5.06; Si 4.05 0.23 4.30; Si -3.92 3.62 2.59; Si -3.91 -3.83 -2.30; Si 1.39 2.75 5.08; Co 0.06 2.20 -5.60; Si 4.06 3.61 2.59; Si -1.30 -1.98 -5.63; Si 1.38 -2.01 -5.66; Co -5.26 -3.10 1.66; Si 1.36 3.91 -4.79; Si -1.24 3.93 -4.81; Co -2.60 -3.95 4.27; Co 2.73 -3.96 4.26; Si -1.30 0.52 -6.43; Co -2.59 1.08 5.96; Co -5.24 1.96 3.50; Si 1.37 0.51 -6.44; Co 2.71 1.06 5.96; Si -1.27 -3.13 5.95; Si 1.40 -3.13 5.96; Si -1.27 -0.61 6.76; Si 1.41 -0.64 6.78; Si -3.91 2.79 5.15; Si 4.04 2.77 5.16; Si -3.96 -2.02 -5.58; Co -5.28 -2.93 -3.86; Si 4.03 -2.02 -5.60; Si -3.90 3.86 -4.79; Si 3.99 3.85 -4.78; Co 0.05 -1.16 -7.30; Co -5.25 -1.45 5.13; Si -3.93 0.51 -6.41; Si 4.01 0.50 -6.41; Co 0.04 3.57 6.74; Si -3.91 -3.12 5.99; Co -2.60 -3.67 -6.45; Si 4.05 -3.13 5.99; Si -3.93 -0.59 6.81; Co 2.70 -3.69 -6.46; Si 1.33 1.85 7.60; Si -1.24 1.87 7.62; Si 4.07 -0.59 6.83; Co -5.26 2.19 -5.57; Si -1.28 3.03 -7.30; Si 1.36 3.04 -7.32; Co -2.55 -2.25 7.69; Co 2.73 -2.27 7.70; Co 0.06 0.06 8.49; Co -2.62 1.35 -8.15; Co 2.71 1.33 -8.13; Si -1.27 -2.84 -8.13; Si 1.37 -2.85 -8.15; Si -3.93 3.02 -7.26; Si -3.88 1.94 7.65; Si 4.02 3.01 -7.27; Si 3.98 1.94 7.64; Co -5.27 -1.16 -7.27; Si -1.27 -0.31 -8.96; Si 1.37 -0.32 -8.98; Co -5.26 3.59 6.86; Si 1.38 -3.97 8.38; Si -1.24 -3.99 8.44; Si -3.94 -2.84 -8.10; Si 4.03 -2.85 -8.13; Si -1.23 -1.61 9.52; Si 1.41 -1.59 9.51; Si -3.95 -0.33 -8.96; Co 0.02 3.88 -9.02; Si 4.05 -0.33 -8.98; Co 2.51 2.73 9.31; Co -5.26 0.32 8.57; Co -2.50 2.75 9.38; Si -3.84 -4.00 8.43; Si 1.39 2.20 -9.81; Si -1.32 0.88 10.04; Si -3.92 -1.39 9.28; Si -1.34 2.22 -9.85; Si 1.46 0.86 10.05; Si 4.08 -1.40 9.32; Si 4.01 -4.05 8.59; Co -2.58 -1.99 -9.80; Co 2.71 -2.00 -9.84; Co 0.03 0.54 -10.67; Co 0.13 -3.42 10.23; Si -3.96 2.17 -9.81; Si 4.04 2.16 -9.80; Si -3.84 1.04 10.11; Si 3.99 1.23 10.12; Co -5.27 3.84 -8.91; Co 0.03 2.43 10.90; Si 1.41 -3.72 -10.65; Si -1.32 -3.72 -10.69; Si -1.34 -1.07 -11.51; Si 1.48 -1.05 -11.52; Co -2.56 -0.46 11.41; Co 2.78 -0.52 11.38; Co -5.13 -3.15 10.07; Si -3.90 -3.71 -10.47; Si 4.03 -3.75 -10.60; Co -5.26 0.47 -10.75; Si -3.33 -2.57 11.32; Si -1.71 4.00 11.28; Si 1.85 3.84 11.32; Co 2.68 3.01 -11.50; Si -3.94 -1.28 -11.49; Si 3.71 -2.64 11.35; Si 4.10 -1.26 -11.50; Co -2.74 3.09 -11.64; Si -4.20 3.33 11.15; Co 4.10 3.48 11.17; Si 1.35 1.36 -12.32; Si -1.28 1.40 -12.33; Si 0.12 -2.75 12.31; Si -3.86 1.19 -12.30; Si 3.99 1.38 -12.32; Co -5.11 -3.21 -12.25"}, "run_times": ["relaxations with the learned potential PET-MAD, which propose the guest's sites, 3 runs (96 to 174 atoms): 55 to 1,394 s each on 16 vCPUs (AMD EPYC, Intel Xeon).", "r²SCAN relaxation, 11 runs (96 to 174 atoms): 67 to 539 s each on 8 vCPUs (AMD EPYC, Intel Xeon).", "r²SCAN single point, with a search for lower electronic states, in the DFT code, 2 runs (96 atoms): 477 to 478 s each on 8 vCPUs (AMD EPYC).", "PBEsol stresses of the perfect crystal, for its lattice, in the DFT code (3 atoms): 6 s on 16 vCPUs (AMD EPYC).", "PBEsol single point, with a search for lower electronic states, in the DFT code, 2 runs (96 atoms): 164 to 176 s each on 8 vCPUs (AMD EPYC).", "RPBE stresses of the perfect crystal, for its lattice, in the DFT code (3 atoms): 6 s on 16 vCPUs (AMD EPYC).", "RPBE single point, with a search for lower electronic states, in the DFT code, 2 runs (96 atoms): 163 to 199 s each on 8 vCPUs (AMD EPYC).", "r²SCAN single point, with a search for lower electronic states, in the DFT code, 4 runs (174 atoms): 43 to 143 s each on one H200.", "r²SCAN single point, with a search for lower electronic states, in the DFT code, 6 runs (174 atoms): 943 to 1,358 s each on 16 vCPUs (AMD EPYC).", "r²SCAN single point, with a search for lower electronic states, in the DFT code, in which at least one calculation stopped for want of memory (174 atoms): 971 s on 16 vCPUs (AMD EPYC).", "PBEsol single point, with a search for lower electronic states, in the DFT code, 2 runs (174 atoms): 29 to 50 s each on one H200.", "PBEsol single point, with a search for lower electronic states, in the DFT code, 2 runs (174 atoms): 22 to 47 s each on one H100.", "RPBE single point, with a search for lower electronic states, in the DFT code, 2 runs (174 atoms): 20 to 57 s each on one H200.", "RPBE single point, with a search for lower electronic states, in the DFT code, 2 runs (174 atoms): 25 to 54 s each on one H100.", "r²SCAN relaxation, 4 runs (174 atoms): 28 to 65 s each on one H200.", "r²SCAN relaxation, 6 runs (174 atoms): 927 to 3,017 s each on 16 vCPUs (AMD EPYC, Intel Xeon).", "r²SCAN single point, with a search for lower electronic states, in the DFT code (174 atoms): 17,220 s on 32 vCPUs (Intel Xeon)."]}